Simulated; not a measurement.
{"series": "Ions by the loss of O2CH from Ir(O2CH)ₙ, in the gas", "what_changes": "the number of O2CH ligands, n", "about": "These values are gathered from the members' own records, and the series may have further members that aren't given here. A pair of members is compared in the methods that have both. The methods disagree on it if two put it in opposite orders, each by more than any stated margin, and it's otherwise too close to tell if one is within that margin. Signs are counted likewise. A percentage is null where the mean size is within the margin. Agreement between methods doesn't show that they're right.", "quantities": [{"quantity": "the threshold at 0 K of dissociative attachment, with the electron on what is lost, in eV", "methods_and_checks": ["A threshold is the least energy that an electron has to bring for the parts at rest, with no barrier or resonance calculated, and a negative one means that the step gives out energy. Single points in PySCF, in a triple-zeta basis with diffuse functions (quadruple zeta for CCSD(T)), on ωB97X-D3(BJ) structures, with a shared spin–orbit shift and, unless the value is vertical, zero-point energy. A member may never have been made. Each ion has the lowest form that any start reached. Other isomers weren't searched for, and may lie lower. Thresholds of attachment aren't checked against measurements."], "members": [{"member": "e⁻ + Ir(O2CH) → Ir + O2CH⁻", "note": "The singlet of Ir(O2CH) lies too close to its triplet to be sure of its spin.", "ωB97M-V": -0.18, "PBE0-D3(BJ)": -0.35, "r²SCAN-D4": -0.14, "B2GP-PLYP-D3(BJ)": -0.34, "CCSD(T)": -0.28}, {"member": "e⁻ + Ir(O2CH)2 → Ir(O2CH) + O2CH⁻", "note": "The singlet of Ir(O2CH) lies too close to its triplet to be sure of its spin.", "ωB97M-V": 1.55, "PBE0-D3(BJ)": 1.59, "r²SCAN-D4": 1.72, "B2GP-PLYP-D3(BJ)": 1.58, "CCSD(T)": 1.65}, {"member": "e⁻ + Ir(O2CH)3 → Ir(O2CH)2 + O2CH⁻", "ωB97M-V": -0.08, "PBE0-D3(BJ)": -0.07, "r²SCAN-D4": 0.09, "B2GP-PLYP-D3(BJ)": -0.11}], "agreement": {"margin": 0.05, "all methods": {"on_each_member's_sign": {"agree": 2, "disagree": 1}, "on_each_pair's_order": {"agree": 3, "disagree": 0}}, "PBE0-D3(BJ) against ωB97M-V": {"on_each_member's_sign": {"agree": 3, "disagree": 0}, "on_each_pair's_order": {"agree": 3, "disagree": 0}, "mean_difference": -0.04, "mean_absolute_difference_as_percent_of_the_mean_size": 12.2, "mean_absolute_difference_in_changes_between_members_as_percent_of_their_mean_size": 12.1}, "r²SCAN-D4 against ωB97M-V": {"on_each_member's_sign": {"agree": 2, "disagree": 1}, "on_each_pair's_order": {"agree": 3, "disagree": 0}, "mean_difference": 0.127, "mean_absolute_difference_as_percent_of_the_mean_size": 21.0, "mean_absolute_difference_in_changes_between_members_as_percent_of_their_mean_size": 7.5}, "B2GP-PLYP-D3(BJ) against ωB97M-V": {"on_each_member's_sign": {"agree": 3, "disagree": 0}, "on_each_pair's_order": {"agree": 3, "disagree": 0}, "mean_difference": -0.0533, "mean_absolute_difference_as_percent_of_the_mean_size": 12.2, "mean_absolute_difference_in_changes_between_members_as_percent_of_their_mean_size": 11.0}, "CCSD(T) against ωB97M-V": {"on_each_member's_sign": {"agree": 2, "disagree": 0}, "on_each_pair's_order": {"agree": 1, "disagree": 0}, "mean_difference": 0.0, "mean_absolute_difference_as_percent_of_the_mean_size": 11.6, "mean_absolute_difference_in_changes_between_members_as_percent_of_their_mean_size": 11.6}}}, {"quantity": "the threshold at 0 K of dissociative ionisation, in eV", "methods_and_checks": ["A threshold is the least energy that an electron has to bring for the parts at rest, with no barrier or resonance calculated, and a negative one means that the step gives out energy. Single points in PySCF, in a triple-zeta basis with diffuse functions (quadruple zeta for CCSD(T)), on ωB97X-D3(BJ) structures, with a shared spin–orbit shift and, unless the value is vertical, zero-point energy. A member may never have been made. Each ion has the lowest form that any start reached. Other isomers weren't searched for, and may lie lower. The check that follows covers only the members that are marked as within it. On 16 measured thresholds of dissociative ionisation (of halomethanes, three hydrides and three carbonyls), ωB97M-V is off by a mean of 0.25 eV (2.1%), which passes the limit of 3% that was set beforehand, as do its trends."], "members": [{"member": "e⁻ + Ir(O2CH) → Ir⁺ + O2CH + 2 e⁻", "note": "The methods disagree on the spin of Ir⁺: the triplet is lower in ωB97M-V, by up to 0.13 eV. The relaxed Ir⁺ is taken as the quintet in every method. The singlet of Ir(O2CH) lies too close to its triplet to be sure of its spin.", "ωB97M-V": 12.18, "PBE0-D3(BJ)": 11.85, "r²SCAN-D4": 11.9, "B2GP-PLYP-D3(BJ)": 12.08, "CCSD(T)": 11.97}, {"member": "e⁻ + Ir(O2CH)2 → Ir(O2CH)⁺ + O2CH + 2 e⁻", "ωB97M-V": 13.09, "PBE0-D3(BJ)": 12.96, "r²SCAN-D4": 13.02, "B2GP-PLYP-D3(BJ)": 13.28, "CCSD(T)": 13.29}, {"member": "e⁻ + Ir(O2CH)3 → Ir(O2CH)2⁺ + O2CH + 2 e⁻", "ωB97M-V": 12.14, "PBE0-D3(BJ)": 11.82, "r²SCAN-D4": 11.78, "B2GP-PLYP-D3(BJ)": 12.25}], "agreement": {"margin": 0.05, "all methods": {"on_each_member's_sign": {"agree": 3, "disagree": 0}, "on_each_pair's_order": {"agree": 2, "disagree": 1}}, "PBE0-D3(BJ) against ωB97M-V": {"on_each_member's_sign": {"agree": 3, "disagree": 0}, "on_each_pair's_order": {"agree": 2, "disagree": 0, "too_close_to_tell": 1}, "mean_difference": -0.26, "mean_absolute_difference_as_percent_of_the_mean_size": 2.1, "mean_absolute_difference_in_changes_between_members_as_percent_of_their_mean_size": 21.1}, "r²SCAN-D4 against ωB97M-V": {"on_each_member's_sign": {"agree": 3, "disagree": 0}, "on_each_pair's_order": {"agree": 2, "disagree": 0, "too_close_to_tell": 1}, "mean_difference": -0.237, "mean_absolute_difference_as_percent_of_the_mean_size": 1.9, "mean_absolute_difference_in_changes_between_members_as_percent_of_their_mean_size": 30.5}, "B2GP-PLYP-D3(BJ) against ωB97M-V": {"on_each_member's_sign": {"agree": 3, "disagree": 0}, "on_each_pair's_order": {"agree": 2, "disagree": 0, "too_close_to_tell": 1}, "mean_difference": 0.0667, "mean_absolute_difference_as_percent_of_the_mean_size": 1.1, "mean_absolute_difference_in_changes_between_members_as_percent_of_their_mean_size": 30.5}, "CCSD(T) against ωB97M-V": {"on_each_member's_sign": {"agree": 2, "disagree": 0}, "on_each_pair's_order": {"agree": 1, "disagree": 0}, "mean_difference": -0.005, "mean_absolute_difference_as_percent_of_the_mean_size": 1.6, "mean_absolute_difference_in_changes_between_members_as_percent_of_their_mean_size": 45.1}}}, {"quantity": "the threshold at 0 K of dissociative attachment, with the electron on what remains, in eV", "methods_and_checks": ["A threshold is the least energy that an electron has to bring for the parts at rest, with no barrier or resonance calculated, and a negative one means that the step gives out energy. Single points in PySCF, in a triple-zeta basis with diffuse functions (quadruple zeta for CCSD(T)), on ωB97X-D3(BJ) structures, with a shared spin–orbit shift and, unless the value is vertical, zero-point energy. A member may never have been made. Each ion has the lowest form that any start reached. Other isomers weren't searched for, and may lie lower. Thresholds of attachment aren't checked against measurements."], "members": [{"member": "e⁻ + Ir(O2CH) → Ir⁻ + O2CH", "note": "The singlet of Ir(O2CH) lies too close to its triplet to be sure of its spin.", "ωB97M-V": 1.92, "PBE0-D3(BJ)": 1.58, "r²SCAN-D4": 1.47, "B2GP-PLYP-D3(BJ)": 1.77, "CCSD(T)": 1.64}, {"member": "e⁻ + Ir(O2CH)2 → Ir(O2CH)⁻ (rearranged) + O2CH", "note": "Ir(O2CH)⁻ has 1 stretched or broken Ir–O bond (4.04 Å). So this value isn't comparable with an intact ion's. The methods disagree on the spin of Ir(O2CH)⁻: the quartet is lower in r²SCAN-D4 and B2GP-PLYP-D3(BJ), by up to 0.05 eV. The relaxed Ir(O2CH)⁻ is taken as the doublet in every method. In the reference determinant of CCSD(T), Ir(O2CH)⁻ is a mixture of spins (⟨S²⟩ is 0.99, against 0.75 for a pure doublet), which makes CCSD(T) and B2GP-PLYP-D3(BJ) less sure.", "ωB97M-V": 3.14, "PBE0-D3(BJ)": 2.92, "r²SCAN-D4": 2.85, "B2GP-PLYP-D3(BJ)": 3.18, "CCSD(T)": 3.12}, {"member": "e⁻ + Ir(O2CH)3 → Ir(O2CH)2⁻ + O2CH", "note": "The triplet of Ir(O2CH)2⁻ lies too close to its singlet to be sure of its spin.", "ωB97M-V": 1.96, "PBE0-D3(BJ)": 1.84, "r²SCAN-D4": 1.87, "B2GP-PLYP-D3(BJ)": 1.91}], "agreement": {"margin": 0.05, "all methods": {"on_each_member's_sign": {"agree": 3, "disagree": 0}, "on_each_pair's_order": {"agree": 2, "disagree": 0, "too_close_to_tell": 1}}, "PBE0-D3(BJ) against ωB97M-V": {"on_each_member's_sign": {"agree": 3, "disagree": 0}, "on_each_pair's_order": {"agree": 2, "disagree": 0, "too_close_to_tell": 1}, "mean_difference": -0.227, "mean_absolute_difference_as_percent_of_the_mean_size": 9.7, "mean_absolute_difference_in_changes_between_members_as_percent_of_their_mean_size": 18.0}, "r²SCAN-D4 against ωB97M-V": {"on_each_member's_sign": {"agree": 3, "disagree": 0}, "on_each_pair's_order": {"agree": 2, "disagree": 0, "too_close_to_tell": 1}, "mean_difference": -0.277, "mean_absolute_difference_as_percent_of_the_mean_size": 11.8, "mean_absolute_difference_in_changes_between_members_as_percent_of_their_mean_size": 29.5}, "B2GP-PLYP-D3(BJ) against ωB97M-V": {"on_each_member's_sign": {"agree": 3, "disagree": 0}, "on_each_pair's_order": {"agree": 2, "disagree": 0, "too_close_to_tell": 1}, "mean_difference": -0.0533, "mean_absolute_difference_as_percent_of_the_mean_size": 3.4, "mean_absolute_difference_in_changes_between_members_as_percent_of_their_mean_size": 15.6}, "CCSD(T) against ωB97M-V": {"on_each_member's_sign": {"agree": 2, "disagree": 0}, "on_each_pair's_order": {"agree": 1, "disagree": 0}, "mean_difference": -0.15, "mean_absolute_difference_as_percent_of_the_mean_size": 5.9, "mean_absolute_difference_in_changes_between_members_as_percent_of_their_mean_size": 21.3}}}]}